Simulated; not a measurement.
{"formula": "Zr3VRu4", "space_group": "P4/mmm", "property": "orbital make-up of the electronic states", "method": {"name": "r²SCAN, with Löwdin's projections of the states", "program": "our DFT code", "known_error": "In our tests on 61 crystals, our DFT code and VASP agreed within 0.05 eV on a centre and 1 point on a share nine times in ten, but another choice of orbitals often changes a share by 10 to 60% of itself, and typically moves a centre by 0.1 eV, or by 0.3 for an early metal's d and 0.7 for a metal's p."}, "notes": ["Our DFT code projects the states on free atoms' orbitals, made orthogonal by Löwdin's method, and our own script averages over energy, so counts and shares are approximate.", "A shell's centre is the mean energy of the middle 80% of its filled states, over all its element's atoms, and its marks are the means around their 10% and 90% points. Its count includes its share of the bonds, so a formally empty shell has one too.", "Energies are from the Fermi level, and states are counted down to −12 eV, or −17 for Zr 4d and V 3d. A shell may have gaps between its marks, so its centre is a mean and needn't be a level. Weight in a distant band can pull a mark far out, and the centre too.", "Densities of states are of both spins, and are converged to about 5%, except beside narrow peaks and in dips. Those at the Fermi level are averaged over about 0.1 eV, so beside a steep edge they take in its tail.", "The rest of the states lies in shells that aren't named, such as most elements' outer s, or in no orbital, as between the atoms. Most metals' empty p shells aren't projected on, so their neighbours' counts and shares take in part of that weight.", "The remaining notes are on the crystal's structure and ground state.", "r²SCAN can give a metal moments that are too large, or that the real one lacks, and can choose the wrong order."], "values": {"filled_shells": {"Zr 4d": {"electrons_per_atom": 2.9, "centre_eV": -3.01, "lower_mark_eV": -4.6, "upper_mark_eV": -1.1}, "V 3d": {"electrons_per_atom": 3.7, "centre_eV": -2.4, "lower_mark_eV": -4.4, "upper_mark_eV": -0.5}, "Ru 4d": {"electrons_per_atom": 7.4, "centre_eV": -2.88, "lower_mark_eV": -4.4, "upper_mark_eV": -1.4}}, "states_at_the_fermi_level_per_eV_per_atom": 0.37, "mean_states_per_eV_per_atom_in_ranges_from_the_fermi_level": {"−1.5 to 0 eV": 0.56, "−0.3 to 0 eV": 0.34, "0 to 0.3 eV": 0.48, "0 to 1.5 eV": 1.16}, "shares_at_the_fermi_level_percent": {"Ru 4d": 40, "V 3d": 25, "Zr 4d": 22, "the rest": 13}, "states_at_the_fermi_level_per_eV_per_atom_of_its_element": {"Zr 4d": 0.22, "V 3d": 0.72, "Ru 4d": 0.29}}, "structure": {"cell": {"a": 3.214, "c": 12.686}, "sites": [["Zr", "1a", 0, 0, 0], ["Zr", "2g", 0, 0, 0.2602], ["V", "1b", 0, 0, 0.5], ["Ru", "2h", 0.5, 0.5, 0.1291], ["Ru", "2h", 0.5, 0.5, 0.3884]], "relaxed_in": "r²SCAN", "starting_structure": "a calculated one from the Alexandria database"}, "ground_state": {"method": "r²SCAN", "program": "our DFT code", "energy_above_hull_meV_per_atom": 63, "magnetic_order": "antiferromagnetic"}, "notes_on_the_results": {"notes": ["Within 1.5 eV of the Fermi level the density of states, per eV and atom and averaged over about 0.1 eV, is highest (1.55) at +1.20 eV. Within 1.5 eV of the Fermi level it is lowest (0.29) at −0.10 eV."]}, "run_times": {"this_property": ["Our DFT code, r²SCAN single point with density of states (16 atoms, 396 k-points, 2,420-point k-mesh for the density of states, spin-polarised): 4.2 min on 16 vCPUs (Intel Xeon)."]}}